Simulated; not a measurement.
{"formula": "Ba7Bi2SbO2", "space_group": "I4/mmm", "property": "optical response and colour of a metal", "method": {"name": "r²SCAN+rVV10", "program": "dft", "known_error": "In our tests on 21 metals, its reflectance near 633 nm missed the measured one by 4 percentage points in the median, but by 19 to 28 in copper, TiN and AuAl₂, and in an earlier test by 38 in VN."}, "notes": ["The spectrum is that of independent particles, without local fields or spin–orbit coupling. The free electrons' damping isn't calculated, but taken as 0.1 eV. The transitions between bands are smeared by 0.1 eV, and their lifetimes, which would smooth peaks and dips, are left out.", "A reflectance is a flat surface's at normal incidence, and the colour is that of its mirror reflection in daylight. They and ε are means over polarisations. The film is free-standing and has that mean ε, and the sunlight is AM1.5G. The sphere is far smaller than the wavelength, and a value for a range is a mean over photon energy.", "The lowest plasmon is taken as the first energy at which ε₁ rises through zero with an ε₂ under 2, or under 5 if that zero is sharp. The strongest peak of energy loss can lie far higher."], "values": {"unscreened_plasma_energy_of_free_electrons_eV": 1.82, "least_unscreened_plasma_energy_over_polarisations_eV": 1.2, "polarisation_of_plasmon_and_onset": "across c", "lowest_plasmon_eV": 0.96, "interband_onset_eV": null, "width_of_clear_window_above_plasmon_eV": 0.0, "reflectance_percent": {"450 nm": 32, "550 nm": 33, "633 nm": 29, "650 nm": 29}, "permittivity_at_633_nm": {"ε1": 9.6, "ε2": 4.5}, "interband_ε2": {"0.5 eV": 11, "0.75 eV": 5.8, "1 eV": 2.7, "1.25 eV": 1.5, "1.5 eV": 1.1, "2 eV": 4.6, "3 eV": 8.6, "5 eV": 6.7}, "colour_CIELAB": {"L*": 64, "a*": -5, "b*": 0, "C*": 5}, "sunlight_absorbed_by_an_opaque_piece_percent": 71, "daylight_through_a_10_nm_film_percent": 48, "width_of_hyperbolic_range_eV": 0.04, "absorption_of_a_small_sphere_in_water_um2_per_um3": {"400 to 700 nm": 11, "700 to 1350 nm": 4.3}, "mean_interband_ε2_from_800_to_2500_nm": 3.4}, "structure": {"cell": {"a": 5.336, "c": 29.06}, "sites": [["Ba", "2a", 0, 0, 0], ["Ba", "4e", 0, 0, 0.1995], ["Ba", "8g", 0, 0.5, 0.0939], ["Bi", "4e", 0, 0, 0.3211], ["Sb", "2b", 0, 0, 0.5], ["O", "4e", 0, 0, 0.0932]], "relaxed_in": "r²SCAN+rVV10", "starting_structure": "a calculated one from the Alexandria database"}, "ground_state": {"method": "r²SCAN+rVV10", "program": "dft", "energy_above_hull_meV_per_atom": 20, "magnetic_order": "none"}, "notes_on_the_results": {"notes": ["The free electrons' plasma energy is 1.82 eV (2.1 across c and 1.2 along c). The plasmon is given for light polarised across c, where the crystal conducts best. With the transitions between bands, the lowest plasmon lies at 0.96 eV, where that polarisation's ε₁ rises through zero and ε₂, with the free electrons' part, is 2.0. With such a loss a zero counts only if its width is under a fifth of its energy, and this one's width is 0.19 eV, which depends on the assumed damping. By axis, the lowest plasmons are: 0.96 eV across c and none under 8 eV (a zero at 0.43 eV is too damped) along c.", "Up to 8 eV, the mean ε₂ of the transitions between bands has a local peak of 9.6 at 4.2 eV. For light polarised across c, the ε₂ of the transitions between bands is already over 1 at 0.3 eV, the lowest energy that is looked at, so no onset is given. It is over 1 at the plasmon, so no clear window, in which it would stay under 1, opens there.", "At 633 nm, depending on the polarisation, it reflects 28% across c and 31% along c, a contrast of 3 points.", "Between 0.5 and 5 eV, a small sphere of it in water absorbs with its most prominent peak at 0.85 eV, where its cross-section for each volume is 23 μm² per μm³ and ε is −2.9 + 2.8i for the polarisation that absorbs most. By 5 eV that cross-section has risen further, to 64. The sphere's plasmon needs ε₁ near −3.5 and a small ε₂.", "From 4.28 eV to 5.10 eV, ε₁ is negative for one polarisation and positive for another, and that is the widest of several such stretches. But to count as hyperbolic it has to be larger in size than ε₂ in both, and no such range is 0.05 eV wide. Within that stretch it comes nearest at 4.60 eV, where ε is −1.0 + 6.6i across c and 0.86 + 5.5i along c.", "The remaining notes are on the crystal's structure and ground state.", "The ground state's Fermi level lies about 0.7 eV above a gap of about 0.7 eV, with 1 electron between them for every 12 atoms."]}, "run_times": {"this_property": ["r²SCAN+rVV10 single point with independent-particle optics (12 atoms, 144 k-points, 213 bands, k·p interpolation between the k-points): 2.2 min on 4 vCPUs (AMD EPYC)."]}}